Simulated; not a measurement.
{"formula": "Sn2P2Se6", "space_group": "Pc", "property": "relaxed structure and formation energy", "method": {"name": "r²SCAN+rVV10", "program": "dft", "known_error": "On compounds with a large volume per atom in our tests, it missed measured formation enthalpies by 0.06 eV per atom and volumes by 1.7% on average. Its competing phases and elements may have used any of our builds. Put on one zero, their energies agreed within 0.13 meV per atom in nine of ten, but about one magnetic run in fifty ended in another state."}, "notes": ["A learned potential took the relaxation's first steps, and DFT finished it. No distortion of lower symmetry was looked for, except any that an order of spins or orbitals brings, so the crystal may be unstable against one.", "The values with spin–orbit coupling rest on a further run, with no atom moved. All the others leave it out.", "The hull is built from a list of measured and predicted phases of these elements, in the same method. Most of those were relaxed by a learned potential and then loosely by DFT, which in a few left the potential's cell as it was.", "A label such as Sn1 counts that element's sites, in the structure's order.", "The gap in r²SCAN+rVV10 is typically 20 to 30% too narrow, by our tests."], "caution": "Some of these results are doubtful; see the notes after them.", "structure": {"cell": {"a": 6.867, "b": 7.735, "c": 11.946, "beta": 124.34}, "sites": [["Sn", "2a", 0, 0.119, 0], ["Sn", "2a", 0.4584, 0.3644, 0.5079], ["P", "2a", 0.0752, 0.3597, 0.6459], ["P", "2a", 0.3231, 0.1463, 0.7748], ["Se", "2a", 0.094, 0.0602, 0.2617], ["Se", "2a", 0.3137, 0.4429, 0.1558], ["Se", "2a", 0.481, 0.0552, 0.6674], ["Se", "2a", 0.5696, 0.2519, 0.9772], ["Se", "2a", 0.8276, 0.2421, 0.4472], ["Se", "2a", 0.9042, 0.4529, 0.7437]], "relaxed_in": "r²SCAN+rVV10", "before_relaxation": {"source": "a calculated one from the Materials Project", "space_group": "Pc", "cell": {"a": 6.92, "b": 7.879, "c": 12.236, "beta": 124.39}, "sites": [["Sn", "2a", 0, 0.1088, 0], ["Sn", "2a", 0.4628, 0.3637, 0.5122], ["P", "2a", 0.08, 0.3586, 0.641], ["P", "2a", 0.3255, 0.1488, 0.7692], ["Se", "2a", 0.0985, 0.056, 0.254], ["Se", "2a", 0.3151, 0.4469, 0.1503], ["Se", "2a", 0.4842, 0.0615, 0.665], ["Se", "2a", 0.567, 0.2493, 0.9676], ["Se", "2a", 0.8375, 0.2427, 0.4466], ["Se", "2a", 0.9067, 0.452, 0.7338]]}}, "values": {"formation_energy_eV_per_atom": -0.296, "energy_above_hull_meV_per_atom": 10, "cohesive_energy_eV_per_atom": 3.32, "band_gap_eV": 1.63, "gap_is_direct": false, "least_direct_gap_eV": 1.75, "density_g_per_cm3": 4.9, "volume_Å3_per_atom": 26.19, "magnetic_order": "none", "formation_energy_with_spin_orbit_eV_per_atom": -0.29, "band_gap_with_spin_orbit_eV": 1.57, "least_direct_gap_with_spin_orbit_eV": 1.72, "dimensions_of_bonding": 3, "is_polar": true, "nearest_neighbours_Å": {"P–Se": 2.18, "Sn–Se": 2.84}, "neighbours": {"Sn1": "5 Se at 2.85 to 3.14 Å [2 more Se at 3.54 to 3.57 Å]", "Sn2": "6 Se at 2.84 to 3.48 Å [1 more Se at 3.59 Å]", "P1 and P2": "3 Se at 2.18 to 2.21 Å and 1 P at 2.24 Å", "Se1": "1 P at 2.18 Å and 3 Sn (1 at 2.85, 1 at 3.48 and 1 at 3.54 Å)", "Se2, Se3, Se4 and Se5": "1 P at 2.18 to 2.21 Å and 2 Sn at 2.88 to 3.15 Å", "Se6": "1 P at 2.19 Å and 1 Sn at 2.84 Å (P–Se–Sn 90°)"}, "shortest_distances_of_other_pairs_Å": {"Sn–P": 3.42}, "lowest_mixture_of_other_formulas": [{"formula": "SnSe2", "space_group": "P-3m1", "share_of_atoms": 0.45, "formation_energy_eV_per_atom": -0.443, "structure_is_from": "the Materials Project"}, {"formula": "SnP2Se6", "space_group": "R3", "share_of_atoms": 0.45, "formation_energy_eV_per_atom": -0.235, "structure_is_by_analogy": true}, {"formula": "P", "share_of_atoms": 0.1}], "energy_above_that_mixture_meV_per_atom": 10}, "measured": ["Measured: band gap 2.0 eV (77 K).", "Measured on Sn2P2Se6 (phase not stated): density 5.11 g/cm³ (monoclinic).", "Measured on Sn2P2Se6 (phase not stated): density 5.08 g/cm³ (monoclinic).", "Measured on Sn2P2Se6 (phase not stated): density 4.99 g/cm³ (monoclinic).", "Measured on SnPSe3 (P21/c): volume 25.25 Å³/atom (diffraction).", "Measured on SnPSe3 (P21/c): volume 25.23 Å³/atom (diffraction)."], "notes_on_the_results": {"notes": ["Through its 5 Se, Sn1 shares an edge with 1 P, and corners with 5 Sn (Sn–Se–Sn 107 to 127°) and 3 P. Through its 6 Se, Sn2 shares an edge with 1 P, and corners with 5 Sn (Sn–Se–Sn 107 to 127°) and 4 P. Through its 3 Se, P1 shares an edge with 1 Sn, and corners with 3 Sn. Through its 3 Se, P2 shares an edge with 1 Sn, and corners with 4 Sn.", "The formation energy is relative to grey Sn, black P (measured enthalpies usually start from red P or else from white P, which lies higher) and trigonal Se.", "Another structure of this formula, a measured one (COD 1540830) in space group P2_1/c, lies 2 meV per atom above the crystal, which counts as a tie, and has nearly the same volume.", "No moments survive from a start with parallel spins.", "The band gap is indirect, from a point near k = (0, 0.33, 0) to a point near k = (0.5, 0.25, 0). The least direct gap lies at a point near k = (0.43, 0, −0.7). Here k is in the reciprocal axes of the conventional cell."]}, "run_times": {"relaxation_and_ground_state": ["The learned potential PET-MAD, first guess at the structure, which DFT may not use (20 atoms): 11 s on 4 vCPUs (AMD EPYC).", "r²SCAN+rVV10 single point, 2 runs (20 atoms): 15 s (12 k-points) and 2.5 min (24 k-points, spin-polarised) on 4 vCPUs.", "r²SCAN+rVV10 relaxation (20 atoms, 24 k-points, 9 steps): 2.4 min on 4 vCPUs (Intel Xeon Platinum 8259CL).", "r²SCAN+rVV10 relaxation (20 atoms, 72 k-points, 2 steps): 31 s on 16 vCPUs (Intel Xeon).", "r²SCAN+rVV10 single point with band energies (20 atoms, 24 k-points, bands at 55 k-points): 28 s on 16 vCPUs (Intel Xeon).", "r²SCAN+rVV10 single point with band energies (20 atoms, 24 k-points, bands at 57 k-points): 4 s on one H100 GPU.", "r²SCAN+rVV10 single point with band energies (20 atoms, 24 k-points, bands at 10 k-points): 82 s on 4 vCPUs (Intel Xeon Platinum 8375C).", "r²SCAN+rVV10+SOC single point with band energies (20 atoms, 12 k-points, bands at 16 k-points): 30 s on 16 vCPUs (AMD EPYC).", "Together these used 50 vCPU-minutes and 4 s of an H100."]}}